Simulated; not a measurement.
{"fragment": "Al(CH3)2Cl", "formula": "AlC2H6Cl", "covered_by": "Co*, 16 in the cell, or 17.6 a nm²", "face": "CoAl(110)", "about": "Part of a network of reactions for the thermal atomic layer deposition of CoAl on itself. The slab was cut from the crystal at rev-vdW-DF2's lattice (a = 2.839 Å), and is 6.2 Å thick, with its lowest 50% of atoms held and Al and Co outermost. It's the face that NiAl and RhAl have lowest in rev-vdW-DF2, and its surface energy is 5% above that of CoAl's own lowest, (210), at the middle of the film's range of chemical potentials. In rev-vdW-DF2's tests of this slab with Cl, CO and an adatom, a finer k-mesh than the energies' moved an energy of adsorption by up to 0.02 eV (0.8%), a wider cell (where the site was the same) by 0.006 eV (0.3%), and more held layers by 0.04 eV (1.9%), where the percentages are of those energies' mean size. The clean slab has no moment in rev-vdW-DF2, but r²SCAN+rVV10 has a magnetic state that is 41 meV an atom lower, which isn't used.", "method": "Plane-wave PAW DFT in our DFT code. rev-vdW-DF2 made the structures and vibrations, from starts that learned potentials proposed, and r²SCAN+rVV10, optB88-vdW and RPBE are single points on those structures. optB88-vdW is close kin to rev-vdW-DF2, so their agreement shows little. RPBE has no dispersion, so it binds large fragments too weakly, to the slab and to each other. A star marks what is adsorbed. Energies are electronic, with no zero-point energy unless they say so. PET-MAD ran with D3 dispersion. The slab is Al32Co32, with its lowest 32 atoms held, in a cell of 0.91 nm² by 25 Å, with a dipole correction. Its k-mesh is 2×2 shifted for structures and 3×3 shifted for energies, which are extrapolated from a Gaussian smearing of 0.2 eV. Each energy had a search for lower electronic states. rev-vdW-DF2's also tested for a magnet, and the other methods have spin only where it found one. In a bond or a structure the slab's atoms are marked (s) and the layer's (l), and z is from the slab's highest atom under the layer alone. Atoms count as bonded within 1.22 times the sum of their covalent radii plus 0.1 Å, and hollows of different stacking aren't told apart. The layer serves as the surface. Its atoms stay near their places in the lowest arrangement found in which all touch the slab, and none of the slab's moves by over about 1.8 Å. Each energy is taken against that layer alone. Whatever the equation names is added to the whole layer. Whether such a layer would form, or last at a process's temperature, isn't tested here.", "the_layer_alone_in_rev-vdW-DF2": {"copies_by_their_bonds": {"Co to 2 Al and 2 Co": 16}, "contacts_of_bonding_length_between_copies": {"Co–Co": 32}}, "known_errors": ["Against 9 binding energies of H, O and small molecules on Ru, Rh and Ir, derived from measurements, the mean absolute error was 0.33 eV (29% of the mean size) in rev-vdW-DF2, 0.49 (43%) in r²SCAN+rVV10, 0.33 (29%) in optB88-vdW and 0.29 (25%) in RPBE. In rev-vdW-DF2, all of them were too strong. RPBE's error is mostly that of NH₃ and two alkanes, which it binds too weakly or not at all. In rev-vdW-DF2, 7 differences between them of over 0.2 eV (0.61 on average) were 25% off, and 100% had the right sign. So rev-vdW-DF2 missed our pass mark (0.2 eV and 25%, with differences under 50% off and 85% right in sign). Trends between faces are barely tested. No measured case had a halogen, a precursor or a large ligand, or was on Mo or a compound.", "In all 26 whole reactions that were checked against tabulated enthalpies (of metal halides, carbonyls and RuO₄), all four methods put the way from the gaseous precursor to the film too far uphill, by a mean 1.6 to 1.9 eV a molecule (47% to 57% of the mean size). Their spread doesn't show this error, and how it's shared among the steps is unknown.", "That check is of clean faces. Among spectators only two values were checked, water's binding among O on Ru and CO's barrier to burning among O on Rh (with 0.44 of a layer, against the measured 0.5), and the mean absolute error was 0.18 eV (20% of the mean size) in rev-vdW-DF2, 0.33 (37%) in r²SCAN+rVV10, 0.18 (21%) in optB88-vdW and 0.27 (30%) in RPBE. These are too few for a pass.", "A lower arrangement may exist. A fragment that is no step's reactant has seldom had such a start.", "Of 161 random states and tops on covered faces, a search twice as long from another seed found one lower by over 0.1 eV for 29 (18%), by 1.12 eV at most, and only a higher one for 25. It found one for 1 of the 2 that had none.", "In 14 random cases with no spin in the narrower cells, VASP's r²SCAN+rVV10 gave the saddles' heights over their two ends within 0.008 eV of this program's on average (1.0% of their mean size), and 0.04 eV at worst."], "search": "The learned potential PET-MAD relaxed 112 starts, and then 64 changes to the lowest. The starts brought the free molecule down onto the layer, and as that could bond its centre to the surface, 48 more were docked. Another learned potential relaxed the lowest again, with more starts. DFT relaxed 5 of the proposed structures.", "outcome": "No minimum was found in which it and the layer both stay whole. In rev-vdW-DF2 the lowest of the starts that broke gave Al(CH3)* + CH3* + Cl*.", "run_times": ["a search for a fragment's layers with the learned potential PET-MAD (85 atoms): 2,120 s on 16 vCPUs (AMD EPYC).", "anneals by molecular dynamics, and relaxations with a learned potential, and not DFT (80 atoms): 112 s on one shared H100.", "relaxations with a learned potential, and not DFT, 2 runs (80 to 90 atoms): 1 to 15 s each on one shared H100.", "rev-vdW-DF2 relaxation of a slab in our DFT code, 9 runs (80 to 90 atoms): 163 to 981 s each on 16 vCPUs (AMD EPYC, Intel Xeon).", "rev-vdW-DF2 single point on a slab in our DFT code, with a search for lower electronic states, 4 runs (80 atoms): 45 to 337 s each on 16 vCPUs (AMD EPYC).", "a search for a fragment's poses with the learned potential PET-MAD (90 atoms): 1,080 s on 16 vCPUs (AMD EPYC).", "r²SCAN+rVV10 single point on a slab in our DFT code, with a search for lower electronic states (80 atoms): 191 s on 16 vCPUs (Intel Xeon).", "optB88-vdW single point on a slab in our DFT code, with a search for lower electronic states (80 atoms): 712 s on 16 vCPUs (Intel Xeon).", "RPBE single point on a slab in our DFT code, with a search for lower electronic states (80 atoms): 169 s on 16 vCPUs (AMD EPYC)."]}